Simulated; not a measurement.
{"formula": "C10H17N3O5", "space_group": "P-1", "property": "effective masses", "method": {"name": "r²SCAN+rVV10 without spin–orbit coupling or phonons, as the bare bands' conductivity masses, averaged over each edge's carriers at 300 K", "program": "The DFT code and BoltzTraP2 26.3.1"}, "notes": ["A carrier's mass is the harmonic mean over directions.", "The distance to the next band is the least at one k-point, among the states within 0.1 eV of the edge.", "A density-of-states mass gives the effective density of states at 300 K, and can lie under the conductivity mass where a band isn't parabolic.", "Values are capped at 50 mₑ. A heavier mass is only rough, and the interpolation's noise can make it far too light.", "Coordinates of k are in the reciprocal axes of the conventional cell.", "The remaining notes are on the crystal's structure and ground state.", "In a crystal of molecules, the gap in r²SCAN+rVV10 was typically 35 to 45% narrower than by G₀W₀ in our tests."], "caution": "Some of these results are doubtful; see the notes after them.", "values": {"electron_mass_mₑ": 9.6, "electron_masses_by_direction_mₑ": {"at 7° from b": 4.5, "at 10° from the normal to the bc plane": 16, "at 20° from c": 32}, "electron_density_of_states_mass_mₑ": 6.8, "effective_density_of_conduction_states_at_300_K_per_cm3": 4.5e+20, "conduction_bottom_at": "zone-boundary point k = (0.5, −0.5, 0.5)", "distance_to_the_next_conduction_band_eV": 0.25, "hole_mass_mₑ": 49, "hole_masses_by_direction_mₑ": {"at 13° from [1−1−1]": 22, "across that direction": "over 50"}, "hole_density_of_states_mass_mₑ": 19, "effective_density_of_valence_states_at_300_K_per_cm3": 2e+21, "valence_top_at": "zone-boundary point k = (0, 0, 0.5)", "distance_to_the_next_valence_band_eV": 0.02}, "structure": {"cell": {"a": 7.349, "b": 8.458, "c": 10.646, "alpha": 109.74, "beta": 102.66, "gamma": 100.32}, "sites": [["C", "2i", 0.0307, 0.2141, 0.0029], ["C", "2i", 0.0496, 0.7862, 0.2602], ["C", "2i", 0.086, 0.1296, 0.7794], ["C", "2i", 0.0883, 0.7863, 0.4054], ["C", "2i", 0.1256, 0.1295, 0.9125], ["C", "2i", 0.1437, 0.7099, 0.1645], ["C", "2i", 0.3029, 0.6277, 0.2038], ["C", "2i", 0.3745, 0.7336, 0.8196], ["C", "2i", 0.4395, 0.1353, 0.3102], ["C", "2i", 0.4404, 0.6992, 0.6899], ["H", "2i", 0.0386, 0.3383, 0.4221], ["H", "2i", 0.0606, 0.2202, 0.1092], ["H", "2i", 0.1439, 0.4379, 0.3451], ["H", "2i", 0.1559, 0.0638, 0.7052], ["H", "2i", 0.2273, 0.0631, 0.946], ["H", "2i", 0.1899, 0.4823, 0.7403], ["H", "2i", 0.2431, 0.5933, 0.9165], ["H", "2i", 0.258, 0.7973, 0.8144], ["H", "2i", 0.2737, 0.2481, 0.4247], ["H", "2i", 0.3138, 0.071, 0.4553], ["H", "2i", 0.3081, 0.0759, 0.2204], ["H", "2i", 0.3129, 0.641, 0.5968], ["H", "2i", 0.4094, 0.5068, 0.8488], ["H", "2i", 0.4734, 0.3947, 0.3157], ["H", "2i", 0.4778, 0.9595, 0.6902], ["H", "2i", 0.4927, 0.2594, 0.527], ["H", "2i", 0.4938, 0.8145, 0.9148], ["O", "2i", 0.0217, 0.3361, 0.5814], ["O", "2i", 0.0887, 0.3221, 0.3414], ["O", "2i", 0.2161, 0.913, 0.5029], ["O", "2i", 0.321, 0.6045, 0.3169], ["O", "2i", 0.4042, 0.5918, 0.1236], ["N", "2i", 0.1029, 0.7098, 0.0356], ["N", "2i", 0.2989, 0.567, 0.8322], ["N", "2i", 0.3769, 0.1808, 0.4383]], "relaxed_in": "r²SCAN+rVV10", "starting_structure": "a measured one from the Crystallography Open Database"}, "ground_state": {"method": "r²SCAN+rVV10", "program": "dft", "energy_above_hull_meV_per_atom": 125, "magnetic_order": "none"}, "notes_on_the_results": {"notes": ["The valence band comes within 0.02 eV of its top at the zone-boundary point k = (0.5, −0.5, 0.5) too.", "Holes, whose edge lies at the zone-boundary point k = (0, 0, 0.5): 22.5 mₑ at 13° from [1−1−1] and 110 across that direction, with a harmonic mean of 48.6. Their band comes within 0.02 eV of that edge at the zone-boundary point k = (0.5, −0.5, 0.5), where the gap counts as direct. Their density-of-states mass, with all bands and valleys, is 18.7 mₑ. At the edge's own wavevector, the next band lies 0.08 eV lower. Among the states within 0.1 eV of the edge, that vertical distance falls to about 0.02 eV.", "HSE06 puts the valence top at zone-boundary point k = (0, 0.5, 0), so the holes' masses may differ from these."], "on_the_method": {"known_error": "We have no test on crystals of molecules or on bands as narrow as its electrons' and holes', whose masses depend strongly on the functional, and whose real carriers often hop as small polarons."}}, "run_times": {"this_property": ["r²SCAN+rVV10 single point with band energies, 4 runs (70 atoms, 18 k-points): from 26 s (bands at 50 k-points) to 86 s (bands at 291 k-points) on 16 vCPUs, summing to 3.0 min.", "BoltzTraP2, band interpolation and Boltzmann transport (70 atoms, 10 bands, 305 irreducible k-points): 4 s on 4 vCPUs (Intel Xeon).", "Together these used 48 vCPU-minutes."]}}